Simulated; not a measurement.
{"material": "amorphous SiO₂/largely crystalline HfO₂ with an oxide layer of 75% Ti and 25% W", "family": "dipole layers between amorphous silica and largely crystalline hafnia", "design": {"dopant": "W", "codopant": "Ti", "share": 75}, "added_cations_1e14_per_cm2": {"Ti": 5.44, "W": 1.81}, "method": "Learned potentials made this structure. NEP89 quenched the two films, and PET-MAD relaxed them, and then, with every mass set to 25 u, melted the middle of the stack at 5000 K, held it at 3200 K for 4.5 ps, cooled it to 1400 K in 9 ps and then to 100 K, and relaxed it. r²SCAN at 500 eV (PAW, Γ point, dipole correction) then relaxed it for up to 12 steps, towards 0.12 eV/Å. Atoms tagged 0 stayed where the potentials put them, and those tagged 2 moved as one body. The undoped stacks' and crystalline oxides' values were calculated beforehand in the DFT code, with the same PAW files. A threshold shift is the vacuum step of a blank, which is the same stack with a layer of HfO₂, less this stack's.", "check_against_measurements": "This method missed its check: for six elements, differences between mean shifts were 0.32 V off, where 0.25 was allowed and predicting no change gives 0.44. That supports a large change's direction, and not its size. The other quantities are unchecked. Measured with Ti alone, in other stacks: about +0.25 V for 1 nm of its oxide (Maeng et al., Applied Physics Letters 96, 082905, 2010). No measured shift was compared for W.", "limits": "There is no silicon channel, gate metal or fixed charge, and the layer was put at the interface by hand. The potentials have no explicit long-range electrostatics. PET-MAD's energies favour large dipoles more than r²SCAN's do, so it probably exaggerates differences between layers. The slab's free faces can set its gap. The melt's height is fixed by an assumed volume for each oxide, which the added thickness mostly repeats.", "note": "This is one small glass. Its step scatters from glass to glass by 0.6 to 1.2 V, depending on the layer, so only the mean of many is a prediction. A state's shares are as the DFT code divides it among the atoms, and another division would give other shares.", "zero_of_the_shifts": "The blank only adds HfO₂ to HfO₂, which should shift nothing, yet its vacuum step lies 0.26 ± 0.05 V from that of the stack with no layer, for an unknown cause. So the zero of these shifts is unsure by about that much, and those from the blank were mostly more negative than the measured ones. This layer's mean shift is negative from the blank and positive from the stack with no layer, so the calculation doesn't show which way it moves a threshold.", "threshold_shift_of_all_cells_V": {"mean": -0.244, "standard_error": 0.078, "cells": 125, "mean_from_the_stack_with_no_layer": 0.011}, "r2SCAN": {"vacuum_step_hafnia_less_silica_eV": -1.321, "slab_gap_eV": 2.711, "highest_filled_state_shares": {"O": 0.95, "Si": 0.0, "Hf": 0.05, "W": 0.0, "Ti": 0.0}, "lowest_empty_state_shares": {"O": 0.35, "Si": 0.0, "Hf": 0.05, "W": 0.45, "Ti": 0.15}, "threshold_shift_V": -0.304, "largest_force_left_eV_per_angstrom": 0.104, "dopants": {"Ti": {"effective_coordination_number": 4.92, "oxygen_bond_angstrom": 1.9, "share_of_its_oxygens_on_Si": 0.12, "share_of_its_oxygens_on_Hf": 0.81}, "W": {"effective_coordination_number": 5.56, "oxygen_bond_angstrom": 1.901, "share_of_its_oxygens_on_Si": 0.33, "share_of_its_oxygens_on_Hf": 0.5}}, "Si_O_Si_bridges": 43, "oxygens_on_one_Si": 10, "O_O_bonds": 0}, "structure_from_the_learned_potentials": {"cell_angstrom": [10.5, 10.5, 29.0], "elements": "O Si O O O O O O O O O O O Si Si Si O O Si Si O O O O Si Si O Si Si O Si O Si O O O O Si O Si Si O O O Si O O O O O Si O O O O O O O Si O Si O Si O O Si Si Si Si O O O O Hf O O O Hf O O O Hf O O Hf O O Hf Hf O O Hf O O O O Hf O O O O Hf Hf O Hf O Hf Hf O Hf O O O Hf O O Hf O O Hf O O O Hf Hf O Hf O O O O Hf Hf O O Hf O O O O O Hf O O O O O O W O Ti W O O Ti O Ti O O O Ti Ti O O O O O Ti O O", "tags": "10011000111011110011001000001110011011000111110101101001111000011100110012112122211122112221111112212122222121121222112122112111221221122111222111111111111111111111111111", "positions_angstrom": [[1.064, 0.796, 12.859], [8.002, 7.991, 5.894], [7.133, 3.147, 7.264], [8.054, 6.423, 9.253], [1.252, 6.353, 10.337], [8.863, 3.274, 5.357], [6.727, 7.056, 5.507], [1.797, 2.548, 8.343], [0.086, 8.122, 11.841], [4.536, 5.434, 13.161], [3.226, 7.925, 9.736], [3.029, 1.208, 6.429], [8.297, 8.643, 12.744], [5.123, 9.437, 12.315], [9.532, 3.994, 11.334], [0.629, 0.311, 14.36], [7.755, 9.486, 5.232], [6.931, 1.698, 5.008], [4.076, 4.44, 11.935], [3.257, 9.596, 14.606], [6.109, 5.636, 7.64], [7.339, 0.576, 7.368], [10.236, 3.792, 9.868], [2.779, 5.827, 8.245], [5.842, 5.8, 6.052], [6.678, 1.872, 8.135], [9.803, 2.257, 7.812], [6.895, 0.259, 5.809], [4.524, 8.817, 9.353], [1.644, 6.454, 12.995], [0.592, 6.595, 11.784], [10.271, 7.116, 8.025], [10.006, 3.238, 6.494], [9.391, 0.116, 11.557], [5.237, 3.346, 11.585], [5.298, 10.439, 5.811], [6.083, 5.038, 10.017], [6.54, 3.621, 10.641], [10.113, 4.796, 6.94], [2.876, 5.554, 6.645], [8.895, 7.682, 8.683], [6.859, 2.328, 9.678], [7.923, 3.926, 11.392], [4.954, 9.687, 10.692], [9.284, 9.012, 11.496], [7.302, 0.678, 15.247], [8.03, 8.326, 7.478], [3.606, 5.357, 10.685], [1.516, 6.285, 6.06], [3.758, 9.879, 13.102], [0.027, 1.252, 11.717], [4.183, 9.732, 7.977], [6.361, 10.176, 13.074], [0.881, 2.665, 5.845], [4.234, 6.1, 5.922], [8.97, 8.704, 9.927], [4.398, 6.341, 17.644], [5.222, 7.831, 12.625], [2.748, 6.368, 9.756], [3.01, 3.944, 6.452], [10.464, 6.344, 6.601], [6.355, 4.455, 5.237], [4.367, 0.51, 7.015], [9.974, 5.419, 11.956], [0.59, 1.364, 10.197], [6.46, 6.257, 9.058], [2.219, 2.569, 6.764], [7.271, 3.165, 5.652], [0.345, 2.498, 9.075], [5.708, 7.695, 9.172], [9.401, 7.14, 5.595], [5.075, 1.674, 7.917], [7.214, 7.289, 20.366], [9.119, 10.068, 23.564], [5.578, 4.274, 18.238], [8.923, 0.958, 18.64], [5.619, 8.605, 22.171], [9.07, 3.179, 19.238], [2.119, 0.828, 21.984], [2.12, 3.353, 22.173], [7.37, 0.862, 23.94], [7.786, 6.983, 16.166], [0.853, 1.42, 15.492], [7.738, 4.885, 19.632], [7.368, 7.486, 22.461], [3.867, 6.113, 23.932], [2.786, 3.759, 12.671], [4.084, 10.495, 17.649], [2.119, 10.07, 23.566], [3.87, 8.921, 23.992], [9.117, 0.822, 21.982], [2.284, 8.378, 19.59], [7.479, 2.342, 20.354], [9.01, 8.512, 18.973], [6.75, 7.077, 18.011], [1.428, 6.529, 15.919], [6.814, 1.143, 18.939], [3.869, 0.862, 23.936], [2.119, 8.603, 22.174], [9.556, 10.389, 14.217], [5.62, 6.079, 21.979], [1.832, 5.26, 20.021], [3.869, 2.238, 22.465], [9.119, 3.348, 22.176], [5.619, 4.822, 23.561], [7.366, 3.672, 23.991], [3.868, 7.489, 22.463], [1.486, 2.713, 16.839], [7.368, 8.92, 23.988], [2.306, 5.041, 14.102], [0.88, 9.884, 19.888], [0.37, 3.669, 23.991], [7.567, 2.627, 17.668], [5.62, 10.071, 23.564], [9.121, 8.6, 22.173], [0.366, 6.11, 23.941], [9.452, 10.368, 20.131], [3.923, 4.812, 19.994], [9.122, 6.072, 21.98], [2.032, 1.177, 19.861], [2.113, 6.077, 21.982], [3.87, 3.672, 23.991], [2.313, 1.129, 17.843], [9.132, 6.362, 19.568], [0.368, 7.483, 22.466], [10.368, 4.72, 19.872], [5.722, 5.861, 19.58], [2.005, 6.502, 18.434], [0.37, 8.919, 23.992], [7.368, 6.113, 23.932], [10.242, 3.397, 17.521], [2.119, 4.821, 23.564], [7.368, 2.235, 22.466], [1.001, 4.099, 15.292], [3.756, 2.151, 20.357], [0.369, 2.234, 22.465], [5.619, 3.355, 22.17], [7.374, 10.061, 20.219], [2.023, 3.408, 19.025], [8.679, 3.5, 15.32], [5.622, 0.829, 21.984], [9.119, 4.82, 23.565], [0.367, 0.86, 23.936], [0.118, 1.926, 20.311], [3.406, 3.618, 16.945], [6.04, 9.833, 18.031], [5.007, 1.712, 18.202], [6.564, 8.163, 14.781], [7.803, 9.633, 14.332], [1.643, 9.572, 14.686], [3.971, 3.291, 18.862], [2.908, 6.994, 16.76], [0.573, 7.186, 20.343], [9.182, 5.936, 17.509], [9.823, 4.787, 15.994], [6.195, 5.85, 15.496], [5.034, 4.602, 16.468], [3.404, 10.078, 19.581], [9.097, 6.044, 14.986], [3.857, 7.398, 20.328], [5.133, 6.907, 14.204], [7.191, 8.639, 19.015], [3.738, 8.052, 15.112], [5.774, 3.232, 15.563], [8.526, 8.813, 15.865], [2.81, 8.704, 17.521], [3.924, 0.082, 15.683], [7.375, 2.446, 15.868], [3.717, 5.691, 15.422], [9.994, 2.705, 12.207]]}, "structure_after_r2SCAN": {"cell_angstrom": [10.5, 10.5, 29.0], "elements": "O Si O O O O O O O O O O O Si Si Si O O Si Si O O O O Si Si O Si Si O Si O Si O O O O Si O Si Si O O O Si O O O O O Si O O O O O O O Si O Si O Si O O Si Si Si Si O O O O Hf O O O Hf O O O Hf O O Hf O O Hf Hf O O Hf O O O O Hf O O O O Hf Hf O Hf O Hf Hf O Hf O O O Hf O O Hf O O Hf O O O Hf Hf O Hf O O O O Hf Hf O O Hf O O O O O Hf O O O O O O W O Ti W O O Ti O Ti O O O Ti Ti O O O O O Ti O O", "tags": "10011000111011110011001000001110011011000111110101101001111000011100110012112122211122112221111112212122222121121222112122112111221221122111222111111111111111111111111111", "positions_angstrom": [[1.002, 0.681, 12.856], [8.002, 7.991, 5.894], [7.133, 3.147, 7.264], [8.053, 6.431, 9.26], [1.249, 6.342, 10.348], [8.863, 3.274, 5.357], [6.727, 7.056, 5.507], [1.797, 2.548, 8.343], [0.063, 8.101, 11.858], [4.423, 5.216, 13.089], [3.199, 7.926, 9.718], [3.029, 1.208, 6.429], [8.192, 8.536, 12.622], [5.036, 9.276, 12.249], [9.514, 3.951, 11.336], [0.532, 0.078, 14.303], [7.755, 9.486, 5.232], [6.931, 1.698, 5.008], [4.018, 4.311, 11.782], [3.146, 9.361, 14.483], [6.109, 5.636, 7.64], [7.339, 0.576, 7.368], [10.212, 3.756, 9.87], [2.779, 5.827, 8.245], [5.842, 5.8, 6.052], [6.678, 1.872, 8.135], [9.803, 2.257, 7.812], [6.895, 0.259, 5.809], [4.509, 8.795, 9.324], [1.59, 6.341, 12.997], [0.556, 6.569, 11.781], [10.271, 7.116, 8.025], [10.006, 3.238, 6.494], [9.34, 0.094, 11.55], [5.203, 3.243, 11.47], [5.298, 10.439, 5.811], [6.132, 5.005, 10.021], [6.555, 3.574, 10.625], [10.113, 4.796, 6.94], [2.876, 5.554, 6.645], [8.895, 7.682, 8.683], [6.914, 2.295, 9.668], [7.907, 3.851, 11.442], [4.946, 9.652, 10.654], [9.258, 8.982, 11.478], [7.28, 0.529, 15.137], [8.03, 8.326, 7.478], [3.631, 5.34, 10.602], [1.516, 6.285, 6.06], [3.631, 9.671, 12.982], [0.004, 1.207, 11.707], [4.183, 9.732, 7.977], [6.238, 10.012, 13.06], [0.881, 2.665, 5.845], [4.234, 6.1, 5.922], [8.999, 8.715, 9.9], [4.27, 6.121, 17.528], [5.112, 7.654, 12.488], [2.732, 6.371, 9.743], [3.01, 3.944, 6.452], [10.464, 6.344, 6.601], [6.355, 4.455, 5.237], [4.367, 0.51, 7.015], [9.929, 5.4, 11.918], [0.574, 1.331, 10.191], [6.463, 6.241, 9.062], [2.219, 2.569, 6.764], [7.271, 3.165, 5.652], [0.342, 2.474, 9.073], [5.685, 7.663, 9.163], [9.401, 7.14, 5.595], [5.075, 1.674, 7.917], [7.058, 7.038, 20.204], [8.976, 9.8, 23.397], [5.477, 4.022, 18.062], [8.825, 0.718, 18.436], [5.476, 8.336, 22.004], [8.967, 2.959, 19.073], [1.976, 0.559, 21.817], [1.977, 3.085, 22.005], [7.227, 0.593, 23.773], [7.674, 6.77, 16.023], [0.699, 1.141, 15.479], [7.629, 4.649, 19.444], [7.225, 7.218, 22.293], [3.725, 5.844, 23.764], [2.674, 3.616, 12.394], [3.967, 10.246, 17.511], [1.977, 9.802, 23.398], [3.728, 8.652, 23.824], [8.974, 0.554, 21.814], [2.13, 8.125, 19.427], [7.358, 2.083, 20.169], [8.883, 8.266, 18.837], [6.635, 6.829, 17.853], [1.238, 6.246, 15.856], [6.728, 0.912, 18.724], [3.727, 0.594, 23.768], [1.977, 8.334, 22.006], [9.484, 10.122, 14.138], [5.477, 5.81, 21.812], [1.731, 4.993, 19.87], [3.726, 1.969, 22.298], [8.976, 3.08, 22.008], [5.476, 4.553, 23.394], [7.223, 3.404, 23.823], [3.725, 7.22, 22.295], [1.364, 2.521, 16.704], [7.225, 8.652, 23.82], [2.242, 4.797, 13.92], [0.739, 9.636, 19.707], [0.228, 3.401, 23.823], [7.483, 2.433, 17.491], [5.477, 9.803, 23.397], [8.978, 8.331, 22.005], [0.224, 5.842, 23.773], [9.317, 10.133, 19.946], [3.81, 4.542, 19.817], [8.98, 5.803, 21.812], [1.9, 0.916, 19.697], [1.971, 5.808, 21.814], [3.727, 3.403, 23.823], [2.254, 0.934, 17.699], [9.011, 6.132, 19.427], [0.226, 7.214, 22.298], [10.249, 4.487, 19.72], [5.585, 5.611, 19.393], [1.878, 6.233, 18.286], [0.227, 8.651, 23.825], [7.226, 5.845, 23.765], [10.141, 3.242, 17.365], [1.976, 4.552, 23.396], [7.225, 1.966, 22.299], [0.952, 3.841, 15.115], [3.615, 1.902, 20.191], [0.227, 1.966, 22.297], [5.476, 3.086, 22.003], [7.253, 9.84, 20.034], [1.896, 3.166, 18.852], [8.625, 3.417, 15.181], [5.479, 0.56, 21.816], [8.976, 4.551, 23.397], [0.224, 0.591, 23.769], [-0.015, 1.678, 20.142], [3.304, 3.387, 16.786], [5.913, 9.583, 17.874], [4.908, 1.469, 18.028], [6.47, 7.937, 14.622], [7.702, 9.457, 14.252], [1.535, 9.328, 14.581], [3.855, 3.014, 18.676], [2.764, 6.724, 16.629], [0.441, 6.943, 20.178], [9.088, 5.756, 17.353], [9.814, 4.7, 15.847], [6.075, 5.646, 15.362], [4.93, 4.363, 16.309], [3.264, 9.818, 19.426], [9.043, 5.926, 14.832], [3.683, 7.126, 20.166], [5.036, 6.731, 14.073], [7.058, 8.396, 18.867], [3.623, 7.814, 14.962], [5.693, 3.023, 15.401], [8.33, 8.65, 15.833], [2.691, 8.449, 17.359], [3.832, -0.159, 15.547], [7.344, 2.318, 15.691], [3.571, 5.467, 15.306], [10.018, 2.674, 12.208]]}, "run_times": ["melt and quench of 2 cells with the learned potential PET-MAD, 64 runs (170 atoms): 3,708 to 6,446 s each on 4 vCPUs (AMD EPYC).", "r²SCAN relaxation, 128 runs (170 atoms): 111 to 1,023 s each on 16 vCPUs (AMD EPYC, Intel Xeon).", "HSE06 single point, 4 runs (170 atoms): 633 to 946 s each on 16 vCPUs (AMD EPYC, Intel Xeon)."]}